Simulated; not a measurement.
{"formula": "Cs2NaGeSb2", "space_group": "Ibam", "property": "Mössbauer parameters", "of": {"nucleus": "121Sb"}, "method": {"name": "r²SCAN+rVV10", "program": "dft", "known_error": "In our tests its isomer shifts missed 16 measured ones by 0.5 mm/s on average, and its quadrupole couplings missed 83 measured ones of various elements, three of them Sb's, by 10% in the median."}, "notes": ["The parameters are for atoms at rest. Velocities are for the γ ray of 37.13 keV. The coupling is eQVzz, for the ground level's tabulated quadrupole moment Q of −543 mb (Stone, IAEA, INDC(NDS)-0833, 2021).", "The isomer shift is against InSb, from the density at the nucleus by a straight line that is fitted to the measured shifts of 16 sites. In our tests that line put InSb itself at +0.47 mm/s, and not at zero. How well it ranks similar crystals hasn't been tested.", "Spin–orbit coupling is left out, which can move the gradients at and beside Sb. In our tests it moved some heavy elements' by next to nothing, and Bi's in Bi₂Se₃ by over half."], "values": {"sites": {"Sb": {"isomer_shift_mm_per_s": 0.22, "quadrupole_coupling_mm_per_s": 12.29, "Vzz_1e21_V_per_m2": -28.0, "asymmetry": 0.49, "Vzz_axis": "at 90° to its shortest bond (to Ge)"}}}, "structure": {"cell": {"a": 7.376, "b": 16.755, "c": 7.213}, "sites": [["Cs", "8j", 0.232, 0.1712, 0], ["Na", "4a", 0, 0, 0.25], ["Ge", "4b", 0.5, 0, 0.25], ["Sb", "8j", 0.2118, 0.4103, 0]], "relaxed_in": "r²SCAN+rVV10", "starting_structure": "a calculated one from the Alexandria database"}, "ground_state": {"method": "r²SCAN+rVV10", "program": "dft", "energy_above_hull_meV_per_atom": 36, "magnetic_order": "none"}, "notes_on_the_results": {"notes": ["By Löwdin's projections, Sb's valence shell holds 1.62 s and 3.74 p electrons, of which the p orbital along the axis of Vzz holds 1.51 electrons, and the two across it 1.12 each on average. These counts move charge from anions to cations, so they compare only between sites with like neighbours, and to about 0.03 electron. In our tests such counts followed large changes of a gradient, but not always those of about 10%. In a few test crystals an s electron was worth about −19 mm/s of shift, and a p electron +1."]}, "run_times": {"this_property": ["r²SCAN+rVV10 single point with electric field gradients, 2 runs (12 atoms): 17 s (200 k-points) and 24 s (480 k-points) on 16 vCPUs (Intel Xeon).", "r²SCAN+rVV10 single point (12 atoms, 200 k-points): 20 s on 16 vCPUs (Intel Xeon).", "Together these used 16 vCPU-minutes."]}}